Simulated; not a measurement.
{"formula": "Ba4SrSb3O12", "space_group": "Im-3m", "property": "optical response and colour of a metal", "method": {"name": "r²SCAN", "program": "dft", "known_error": "In our tests on 21 metals, its reflectance near 633 nm missed the measured one by 4 percentage points in the median, but by 19 to 28 in copper, TiN and AuAl₂, and in an earlier test by 38 in VN."}, "notes": ["The spectrum is that of independent particles, without local fields or spin–orbit coupling. The free electrons' damping isn't calculated, but taken as 0.1 eV. The transitions between bands are smeared by 0.1 eV, and their lifetimes, which would smooth peaks and dips, are left out.", "A reflectance is a flat surface's at normal incidence, and the colour is that of its mirror reflection in daylight. They and ε are means over polarisations. The film is free-standing and has that mean ε, and the sunlight is AM1.5G. The sphere is far smaller than the wavelength, and a value for a range is a mean over photon energy.", "The lowest plasmon is taken as the first energy at which ε₁ rises through zero with an ε₂ under 2, or under 5 if that zero is sharp. The strongest peak of energy loss can lie far higher."], "caution": "The crystal's structure or ground state is in some doubt; see the notes after the results.", "values": {"unscreened_plasma_energy_of_free_electrons_eV": 2.0, "lowest_plasmon_eV": 0.97, "interband_onset_eV": 4.14, "width_of_clear_window_above_plasmon_eV": 3.18, "reflectance_percent": {"450 nm": 12, "550 nm": 10, "633 nm": 9, "650 nm": 8}, "permittivity_at_633_nm": {"ε1": 3.4, "ε2": 0.15}, "interband_ε2": {"0.5 eV": 0.04, "0.75 eV": 0.09, "1 eV": 0.07, "1.25 eV": 0.05, "1.5 eV": 0.04, "2 eV": 0.11, "3 eV": 0.09, "5 eV": 1.7}, "colour_CIELAB": {"L*": 37, "a*": 0, "b*": -5, "C*": 5}, "sunlight_absorbed_by_an_opaque_piece_percent": 84, "daylight_through_a_10_nm_film_percent": 96, "absorption_of_a_small_sphere_in_water_um2_per_um3": {"400 to 700 nm": 0.48, "700 to 1350 nm": 1.5}, "mean_interband_ε2_from_800_to_2500_nm": 0.06}, "structure": {"cell": {"a": 8.497}, "sites": [["Ba", "8c", 0.25, 0.25, 0.25], ["Sr", "2a", 0, 0, 0], ["Sb", "6b", 0, 0.5, 0.5], ["O", "12d", 0.25, 0, 0.5], ["O", "12e", 0.2731, 0, 0]], "relaxed_in": "r²SCAN", "starting_structure": "a calculated one from the Alexandria database"}, "ground_state": {"method": "r²SCAN", "program": "dft", "energy_above_hull_meV_per_atom": 66, "magnetic_order": "none"}, "notes_on_the_results": {"notes": ["With the transitions between bands, the lowest plasmon lies at 0.97 eV, where the mean ε₁ rises through zero and ε₂, with the free electrons' part, is 0.52.", "Up to 8 eV, the mean ε₂ of the transitions between bands has local peaks of 0.13 at 2.1 eV, 2.3 at 4.8 eV and 6.6 at 7.4 eV. It first reaches 1 at 4.14 eV. It stays under 1 from the plasmon up to 4.14 eV, which is a clear window of 3.18 eV.", "Between 0.5 and 5 eV, a small sphere of it in water absorbs with its most prominent peak at 0.72 eV, where its cross-section for each volume is 65 μm² per μm³ and ε is −3.3 + 1.1i. The sphere's plasmon needs ε₁ near −3.5 and a small ε₂.", "The remaining notes are on the crystal's structure and ground state.", "The ground state's Fermi level lies about 1.2 eV above a gap of about 2.2 eV, with 1 electron between them for every 20 atoms.", "By the formula's charges, its Sb has a partly filled s shell, so in the real crystal those ions may split into two valences and open a gap. In our tests BaBiO₃, SrBiO₃ and BiO₂ were metals with one Bi site, but had gaps in lower forms with two."]}, "run_times": {"this_property": ["r²SCAN single point with independent-particle optics (20 atoms, 6×6×6 k-mesh, 202 bands, k·p interpolation between the k-points): 2.0 min on 4 vCPUs (Intel Xeon)."]}}